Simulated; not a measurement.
{"formula": "Tl3Y2PuS6", "space_group": "C2/m", "property": "refractive index and optical absorption", "method": {"name": "r²SCAN+rVV10 by independent particles, moved to HSE06's gap, without excitons, local fields, phonons or spin–orbit coupling", "program": "dft", "known_error": "We have no test on magnets, and in our tests on 54 other crystals with direct gaps over 1.2 eV, it missed the refractive index measured below the gap by 3% on average."}, "notes": ["Spin–orbit coupling, which is left out, splits a partly filled f shell, and may change the gap and this spectrum markedly.", "The onsets share the error of HSE06's gap. We have no test on such magnets, and in our tests on four magnetic dioxides of actinides HSE06 missed the measured gap by 0.3 eV on average.", "The remaining notes are on the crystal's structure and ground state.", "A partly filled 5f shell has several states in r²SCAN, and a calculation can end in one that is up to 0.1 eV per atom above the lowest, with another gap and another ranking of the magnetic orders.", "r²SCAN puts the filled 5f levels of plutonium too high and the empty ones too low, so the real gap may be much wider than r²SCAN's.", "With spin–orbit coupling a gap in r²SCAN+rVV10 is usually too narrow, so it needn't be nearer the real one than the gap without.", "r²SCAN+rVV10 can choose the wrong magnetic order, or give one to a crystal that really has none."], "caution": "Some of these results are doubtful; see the notes after them.", "structure": {"cell": {"a": 6.987, "b": 12.095, "c": 7.78, "beta": 107.38}, "sites": [["Tl", "2a", 0, 0, 0], ["Tl", "4g", 0, 0.3341, 0], ["Y", "4h", 0, 0.1667, 0.5], ["Pu", "2d", 0, 0.5, 0.5], ["S", "4i", 0.2284, 0, 0.7], ["S", "8j", 0.2363, 0.3308, 0.7012]], "relaxed_in": "r²SCAN+rVV10", "starting_structure": "a calculated one from the Alexandria database"}, "values": {"refractive_index_at_long_wavelengths": 2.48, "electronic_permittivity": 6.14, "refractive_index_at_589_nm": 2.62, "refractive_index_at_589_nm_by_polarisation": {"at 38° from b": 2.61, "at 42° from a": 2.62, "at 38° from c": 2.62}, "birefringence_at_long_wavelengths": 0.023, "birefringence_at_589_nm": 0.019, "abbe_number": null, "onset_of_direct_absorption_at_1_per_μm_eV": 2.65, "onset_above_band_gap_eV": 0.34, "onset_of_direct_absorption_at_10_per_μm_eV": 3.71, "direct_absorption_at_589_nm_per_μm": 0, "efficiency_of_an_ideal_solar_cell_0.5_μm_thick_by_direct_absorption_percent": 6.0}, "ground_state": {"method": "r²SCAN+rVV10", "program": "dft", "energy_above_hull_meV_per_atom": 0, "magnetic_order": "antiferromagnetic"}, "notes_on_the_results": {"notes": ["Every transition is moved up by 1.33 eV, which makes the least direct gap 2.31 eV, as in HSE06. That is also its band gap.", "The transition across r²SCAN+rVV10's least direct gap is forbidden or nearly so: its Kane energy 2|p|²/m is under 0.01 eV. The first transition at that point whose mean Kane energy is 1 eV or more lies 2.90 eV higher.", "Direct absorption that is under 1 per μm, but can still matter in a thick piece, begins at the least direct gap of 2.31 eV.", "Some polarisation reaches 1 per μm at 2.63 eV, but from 2.71 to 2.95 eV none does, and only at 3.15 eV do they all. The first polarisation lies at 30° from a and the last at 36° from a, 9° apart. In between, the strongest absorption falls back to 0.11 per μm, at 2.84 eV.", "Up to 9 eV, the mean ε₂, smoothed by 0.1 eV, has a peak of 14 at 6.0 eV.", "The mean index rises by 0.1251 from 656 to 486 nm, for an Abbe number of 12.9, which doesn't count, since the crystal absorbs at or near those wavelengths.", "Sunlight (AM1.5G) offers 8.9 mA/cm² above the band gap of 2.31 eV, of which a film 500 nm thick on a mirror, with no reflection at its front, absorbs 3.3. With only the radiative loss of a perfect absorber with that gap, a film's efficiency would be 6.0%. That is as uncertain as the absorption near the edge.", "The shift exceeds the gap that it corrects, so the strength of the absorption near the edge is uncertain. Where that absorption is strong, the index is uncertain too, even at long wavelengths. In a magnet one shift for all transitions is crude, and those within an ion's own shell, which colour many such crystals, are missing. Its magnetic order, with its orbitals, has less symmetry than the given structure, and so adds to any difference between polarisations. Domains, or warmth, would average that part out. With Tl and Pu, spin–orbit coupling could lower the edge by anything from almost nothing to about 1.2 eV, and no value from this spectrum is corrected for that. If p, d or f levels of Tl and Pu form a band edge, spin–orbit coupling mixes them, which can brighten a weak or forbidden transition, though not one that parity forbids, and can shrink the spread between polarisations. r²SCAN+rVV10 misplaces the f levels of Pu, so the transitions from or to them are unreliable.", "A weaker band lies below the main absorption, and the onset at 1 per μm may be either's.", "The remaining notes are on the crystal's structure and ground state.", "The ground state's moments on plutonium are the spins alone, without the orbital moments that spin–orbit coupling brings. The real moments on plutonium, and their order, may be quite different, or they may vanish.", "In its magnetic order, a distortion strains the crystal by up to 0.2% and shifts atoms by up to 0.02 Å, which is averaged out in the structure that is given."]}, "run_times": {"this_property": ["HSE06 single point with band energies, 2 runs (24 atoms, 18 k-points, bands at 9 k-points, spin-polarised): 47 to 99 min each on 32 vCPUs (Intel Xeon).", "PBEsol+U single point, 2 runs (24 atoms, 6 k-points, spin-polarised): 47 s to 5.7 min each on 4 vCPUs (Intel Xeon).", "PBEsol+U search for the lowest filling of the orbitals (24 atoms, 6 k-points, spin-polarised, light settings): 4.9 min on 4 vCPUs (Intel Xeon).", "r²SCAN+rVV10 single point with independent-particle optics, 2 runs (24 atoms, 90 k-points, spin-polarised): 12 min (1 k-point for the optics, 81 empty bands) and 72 min (157 empty bands, k·p interpolation between the k-points) on 16 vCPUs (Intel Xeon).", "Together these used 101 vCPU-hours."]}}